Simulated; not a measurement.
{"material": "amorphous Hf₀.₅Sc₀.₅O₁.₅N₀.₁₇ on 4H-SiC", "family": "amorphous insulators on GaN and silicon carbide", "design": {"channel": "4H-SiC", "host": "Sc", "guest": "Hf", "share": 0.5, "nitrogen": 0.1}, "what": "one periodic stack of amorphous Hf₀.₅Sc₀.₅O₁.₅N₀.₁₇ and 4H-SiC(0001), with two interfaces", "formula": "Hf18Sc18C120H24N8O63Si120", "method": "Quenched from the melt with the learned potential PET-MAD, and partly relaxed in r²SCAN with the channel's inner planes held. The barriers use this stack's line-up, HSE06 edges for the channel, and dielectric-dependent PBE0 edges for the vibrating glass. The channel is two mirrored halves, whose backs are capped with hydrogen and face each other across a gap.", "check_against_measurements": {"summary": "Barriers for holes were compared with 18 photoemission values from three groups, mostly of simple oxides on GaN. A change of insulator within one group's values was 0.63 eV off, against 1.03 eV for predicting no change, but among the metal oxides alone it was hardly better than predicting no change. Barriers for electrons failed the same check (1.6 eV off, no better than no change), and oxynitrides, the interface's own dipole and the other properties are unchecked.", "properties": {"barrier for holes": {"bar": "missed, with an error in a change of 0.63 eV, where 0.5 was allowed and predicting no change gives 1.03", "least_change_taken_as_resolved": "0.65 eV"}}, "failed": {"barrier for electrons": "an error in a change of 1.63 eV, against a bar of 0.50 and 1.60 for predicting no change"}}, "known_limit": "Against 12 measured cases on GaN and SiC, ten of this method's conduction edges were within about 0.8 eV, as often high as low. MgO's was about 3 eV too low, and that of an oxide of Al and Ti 1.5 eV too high. So a change in the barrier for electrons between insulators was no better than predicting none.", "caveats": ["By our own rule, a cell is partly crystallised if its cations' strongest Bragg peak is over half a perfect crystal's. Glassy ones have 0.15 to 0.4 of it, and some lie between.", "The hybrid's gaps of these glasses can miss those of real films by about 2 eV either way. Silica's is 9.9 eV against a measured 8.9 (Afanas'ev and Stesmans, 2000), and MgO's barriers on GaN are 2.3 eV for holes and 0.1 for electrons, against a measured 1.2 and 2.8 (Supardan and colleagues, 2019)."], "against_photoemission": "This very pair wasn't compared. In the check's Al₂Hf₂O₇ on 4H-SiC, the insulator's conduction edge over the channel's valence edge is 0.24 eV below one group's measured value, and the barrier for holes is 1.01 eV above one group's measured value. In the check's HfO₂ on 4H-SiC, the insulator's conduction edge over the channel's valence edge is 0.23 eV above one group's measured value, and the barrier for holes is 0.57 eV above one group's measured value. Nitrogen moves the valence edge, and this design may miss by another amount.", "quench_ps": 13.8, "partly_crystallised": false, "strongest_bragg_peak_of_the_cations": 0.457, "barriers_ev": {"electrons": 0.646, "holes": 1.272}, "r2scan_gap_at_one_k_point_ev": 1.188, "largest_force_left_ev_angstrom": 0.091, "structure_from_learned_potential": {"lattice_angstrom": [[9.228, 5.328, 0.0], [-9.228, 5.328, 0.0], [0.0, 0.0, 43.814]], "sites_fractional": [["Si", 0.0008, 0.5019, 0.6257], ["Si", 0.1674, 0.8351, 0.6261], ["Si", 0.0018, 0.0039, 0.6264], ["Si", 0.1655, 0.3337, 0.6243], ["Si", 0.3307, 0.6659, 0.6281], ["Si", 0.3296, 0.1669, 0.6254], ["Si", 0.5, 0.5009, 0.6257], ["Si", 0.6661, 0.8338, 0.628], ["Si", 0.4977, 0.0001, 0.627], ["Si", 0.6603, 0.3312, 0.6238], ["Si", 0.8344, 0.6712, 0.6248], ["Si", 0.832, 0.172, 0.6265], ["C", 0.1659, 0.6678, 0.6117], ["C", 0.3333, 0.0006, 0.6115], ["C", 0.1647, 0.1676, 0.6105], ["C", 0.333, 0.5015, 0.6117], ["C", 0.499, 0.8335, 0.6131], ["C", 0.4968, 0.3336, 0.6105], ["C", 0.6668, 0.6695, 0.6114], ["C", 0.8326, 0.0028, 0.6131], ["C", 0.6639, 0.1656, 0.6112], ["C", 0.832, 0.5005, 0.612], ["C", 0.0016, 0.8368, 0.6114], ["C", 0.9987, 0.3351, 0.6111], ["Si", 0.1668, 0.6669, 0.5685], ["Si", 0.3335, 0.9998, 0.5683], ["Si", 0.1661, 0.1666, 0.5678], ["Si", 0.3335, 0.5006, 0.5684], ["Si", 0.4997, 0.8332, 0.5691], ["Si", 0.4992, 0.3334, 0.5678], ["Si", 0.6665, 0.6676, 0.5683], ["Si", 0.833, 0.0004, 0.569], ["Si", 0.6657, 0.1657, 0.5681], ["Si", 0.8333, 0.5002, 0.5682], ["Si", 0.0005, 0.8343, 0.5682], ["Si", 0.9996, 0.3335, 0.568], ["C", 0.1667, 0.5, 0.5538], ["C", 0.3333, 0.8333, 0.5538], ["C", 0.1667, 1.0, 0.5538], ["C", 0.3333, 0.3333, 0.5538], ["C", 0.5, 0.6667, 0.5538], ["C", 0.5, 0.1667, 0.5538], ["C", 0.6667, 0.5, 0.5538], ["C", 0.8333, 0.8333, 0.5538], ["C", 0.6667, 1.0, 0.5538], ["C", 0.8333, 0.3333, 0.5538], ["C", 0.0, 0.6667, 0.5538], ["C", 0.0, 0.1667, 0.5538], ["Si", 0.1667, 0.5, 0.5105], ["Si", 0.3333, 0.8333, 0.5105], ["Si", 0.1667, 1.0, 0.5105], ["Si", 0.3333, 0.3333, 0.5105], ["Si", 0.5, 0.6667, 0.5105], ["Si", 0.5, 0.1667, 0.5105], ["Si", 0.6667, 0.5, 0.5105], ["Si", 0.8333, 0.8333, 0.5105], ["Si", 0.6667, 1.0, 0.5105], ["Si", 0.8333, 0.3333, 0.5105], ["Si", 0.0, 0.6667, 0.5105], ["Si", 0.0, 0.1667, 0.5105], ["C", 0.1667, 0.6667, 0.4961], ["C", 0.3333, 0.0, 0.4961], ["C", 0.1667, 0.1667, 0.4961], ["C", 0.3333, 0.5, 0.4961], ["C", 0.5, 0.8333, 0.4961], ["C", 0.5, 0.3333, 0.4961], ["C", 0.6667, 0.6667, 0.4961], ["C", 0.8333, 0.0, 0.4961], ["C", 0.6667, 0.1667, 0.4961], ["C", 0.8333, 0.5, 0.4961], ["C", 0.0, 0.8333, 0.4961], ["C", 0.0, 0.3333, 0.4961], ["Si", 0.1667, 0.6667, 0.453], ["Si", 0.3333, 0.0, 0.453], ["Si", 0.1667, 0.1667, 0.453], ["Si", 0.3333, 0.5, 0.453], ["Si", 0.5, 0.8333, 0.453], ["Si", 0.5, 0.3333, 0.453], ["Si", 0.6667, 0.6667, 0.453], ["Si", 0.8333, 0.0, 0.453], ["Si", 0.6667, 0.1667, 0.453], ["Si", 0.8333, 0.5, 0.453], ["Si", 0.0, 0.8333, 0.453], ["Si", 0.0, 0.3333, 0.453], ["C", 1.0, 0.5, 0.4388], ["C", 0.1667, 0.8333, 0.4388], ["C", 0.0, 0.0, 0.4388], ["C", 0.1667, 0.3333, 0.4388], ["C", 0.3333, 0.6667, 0.4388], ["C", 0.3333, 0.1667, 0.4388], ["C", 0.5, 0.5, 0.4388], ["C", 0.6667, 0.8333, 0.4388], ["C", 0.5, 1.0, 0.4388], ["C", 0.6667, 0.3333, 0.4388], ["C", 0.8333, 0.6667, 0.4388], ["C", 0.8333, 0.1667, 0.4388], ["Si", 1.0, 0.5, 0.3956], ["Si", 0.1667, 0.8333, 0.3956], ["Si", 0.0, 0.0, 0.3956], ["Si", 0.1667, 0.3333, 0.3956], ["Si", 0.3333, 0.6667, 0.3956], ["Si", 0.3333, 0.1667, 0.3956], ["Si", 0.5, 0.5, 0.3956], ["Si", 0.6667, 0.8333, 0.3956], ["Si", 0.5, 1.0, 0.3956], ["Si", 0.6667, 0.3333, 0.3956], ["Si", 0.8333, 0.6667, 0.3956], ["Si", 0.8333, 0.1667, 0.3956], ["C", 0.1667, 0.6667, 0.3812], ["C", 0.3333, 0.0, 0.3812], ["C", 0.1667, 0.1667, 0.3812], ["C", 0.3333, 0.5, 0.3812], ["C", 0.5, 0.8333, 0.3812], ["C", 0.5, 0.3333, 0.3812], ["C", 0.6667, 0.6667, 0.3812], ["C", 0.8333, 0.0, 0.3812], ["C", 0.6667, 0.1667, 0.3812], ["C", 0.8333, 0.5, 0.3812], ["C", 0.0, 0.8333, 0.3812], ["C", 0.0, 0.3333, 0.3812], ["H", 0.1667, 0.6667, 0.3568], ["H", 0.3333, 0.0, 0.3568], ["H", 0.1667, 0.1667, 0.3568], ["H", 0.3333, 0.5, 0.3568], ["H", 0.5, 0.8333, 0.3568], ["H", 0.5, 0.3333, 0.3568], ["H", 0.6667, 0.6667, 0.3568], ["H", 0.8333, 0.0, 0.3568], ["H", 0.6667, 0.1667, 0.3568], ["H", 0.8333, 0.5, 0.3568], ["H", 0.0, 0.8333, 0.3568], ["H", 0.0, 0.3333, 0.3568], ["Si", 0.9971, 0.5023, 0.9989], ["Si", 0.1627, 0.8324, 0.002], ["Si", 0.0002, 0.9969, 0.0016], ["Si", 0.1623, 0.3282, 0.9995], ["Si", 0.3327, 0.6665, 0.0082], ["Si", 0.3365, 0.1694, 0.998], ["Si", 0.4988, 0.5001, 0.9992], ["Si", 0.6666, 0.836, 0.9983], ["Si", 0.4967, 0.003, 0.9977], ["Si", 0.6727, 0.3373, 0.9999], ["Si", 0.8301, 0.6671, 0.0009], ["Si", 0.8328, 0.1653, 0.9994], ["C", 0.1649, 0.6654, 0.0146], ["C", 0.3315, 0.0003, 0.0139], ["C", 0.1683, 0.1669, 0.0143], ["C", 0.3294, 0.497, 0.0141], ["C", 0.4992, 0.8357, 0.0136], ["C", 0.5027, 0.3351, 0.0137], ["C", 0.6632, 0.6683, 0.0136], ["C", 0.8327, 0.0, 0.0143], ["C", 0.6662, 0.1656, 0.0135], ["C", 0.835, 0.5027, 0.0151], ["C", 0.9977, 0.8313, 0.0159], ["C", 0.9985, 0.3347, 0.013], ["Si", 0.1656, 0.6662, 0.0585], ["Si", 0.3335, 0.0011, 0.0571], ["Si", 0.1672, 0.1667, 0.0573], ["Si", 0.3325, 0.4985, 0.0582], ["Si", 0.5008, 0.8348, 0.0578], ["Si", 0.5008, 0.3336, 0.0569], ["Si", 0.6663, 0.667, 0.057], ["Si", 0.8331, 1.0, 0.0573], ["Si", 0.6664, 0.1665, 0.057], ["Si", 0.8333, 0.5, 0.0576], ["Si", 0.9995, 0.8333, 0.0582], ["Si", 0.9991, 0.333, 0.057], ["C", 0.1667, 0.5, 0.0717], ["C", 0.3333, 0.8333, 0.0717], ["C", 0.1667, 1.0, 0.0717], ["C", 0.3333, 0.3333, 0.0717], ["C", 0.5, 0.6667, 0.0717], ["C", 0.5, 0.1667, 0.0717], ["C", 0.6667, 0.5, 0.0717], ["C", 0.8333, 0.8333, 0.0717], ["C", 0.6667, 1.0, 0.0717], ["C", 0.8333, 0.3333, 0.0717], ["C", 0.0, 0.6667, 0.0717], ["C", 0.0, 0.1667, 0.0717], ["Si", 0.1667, 0.5, 0.1149], ["Si", 0.3333, 0.8333, 0.1149], ["Si", 0.1667, 1.0, 0.1149], ["Si", 0.3333, 0.3333, 0.1149], ["Si", 0.5, 0.6667, 0.1149], ["Si", 0.5, 0.1667, 0.1149], ["Si", 0.6667, 0.5, 0.1149], ["Si", 0.8333, 0.8333, 0.1149], ["Si", 0.6667, 1.0, 0.1149], ["Si", 0.8333, 0.3333, 0.1149], ["Si", 0.0, 0.6667, 0.1149], ["Si", 0.0, 0.1667, 0.1149], ["C", 0.1667, 0.6667, 0.1293], ["C", 0.3333, 0.0, 0.1293], ["C", 0.1667, 0.1667, 0.1293], ["C", 0.3333, 0.5, 0.1293], ["C", 0.5, 0.8333, 0.1293], ["C", 0.5, 0.3333, 0.1293], ["C", 0.6667, 0.6667, 0.1293], ["C", 0.8333, 0.0, 0.1293], ["C", 0.6667, 0.1667, 0.1293], ["C", 0.8333, 0.5, 0.1293], ["C", 0.0, 0.8333, 0.1293], ["C", 0.0, 0.3333, 0.1293], ["Si", 0.1667, 0.6667, 0.1724], ["Si", 0.3333, 0.0, 0.1724], ["Si", 0.1667, 0.1667, 0.1724], ["Si", 0.3333, 0.5, 0.1724], ["Si", 0.5, 0.8333, 0.1724], ["Si", 0.5, 0.3333, 0.1724], ["Si", 0.6667, 0.6667, 0.1724], ["Si", 0.8333, 0.0, 0.1724], ["Si", 0.6667, 0.1667, 0.1724], ["Si", 0.8333, 0.5, 0.1724], ["Si", 0.0, 0.8333, 0.1724], ["Si", 0.0, 0.3333, 0.1724], ["C", 1.0, 0.5, 0.1866], ["C", 0.1667, 0.8333, 0.1866], ["C", 0.0, 0.0, 0.1866], ["C", 0.1667, 0.3333, 0.1866], ["C", 0.3333, 0.6667, 0.1866], ["C", 0.3333, 0.1667, 0.1866], ["C", 0.5, 0.5, 0.1866], ["C", 0.6667, 0.8333, 0.1866], ["C", 0.5, 1.0, 0.1866], ["C", 0.6667, 0.3333, 0.1866], ["C", 0.8333, 0.6667, 0.1866], ["C", 0.8333, 0.1667, 0.1866], ["Si", 1.0, 0.5, 0.2299], ["Si", 0.1667, 0.8333, 0.2299], ["Si", 0.0, 0.0, 0.2299], ["Si", 0.1667, 0.3333, 0.2299], ["Si", 0.3333, 0.6667, 0.2299], ["Si", 0.3333, 0.1667, 0.2299], ["Si", 0.5, 0.5, 0.2299], ["Si", 0.6667, 0.8333, 0.2299], ["Si", 0.5, 1.0, 0.2299], ["Si", 0.6667, 0.3333, 0.2299], ["Si", 0.8333, 0.6667, 0.2299], ["Si", 0.8333, 0.1667, 0.2299], ["C", 0.1667, 0.6667, 0.2443], ["C", 0.3333, 0.0, 0.2443], ["C", 0.1667, 0.1667, 0.2443], ["C", 0.3333, 0.5, 0.2443], ["C", 0.5, 0.8333, 0.2443], ["C", 0.5, 0.3333, 0.2443], ["C", 0.6667, 0.6667, 0.2443], ["C", 0.8333, 0.0, 0.2443], ["C", 0.6667, 0.1667, 0.2443], ["C", 0.8333, 0.5, 0.2443], ["C", 0.0, 0.8333, 0.2443], ["C", 0.0, 0.3333, 0.2443], ["H", 0.1667, 0.6667, 0.2687], ["H", 0.3333, 0.0, 0.2687], ["H", 0.1667, 0.1667, 0.2687], ["H", 0.3333, 0.5, 0.2687], ["H", 0.5, 0.8333, 0.2687], ["H", 0.5, 0.3333, 0.2687], ["H", 0.6667, 0.6667, 0.2687], ["H", 0.8333, 0.0, 0.2687], ["H", 0.6667, 0.1667, 0.2687], ["H", 0.8333, 0.5, 0.2687], ["H", 0.0, 0.8333, 0.2687], ["H", 0.0, 0.3333, 0.2687], ["O", 0.8303, 0.0036, 0.9056], ["Sc", 0.1809, 0.1834, 0.6914], ["O", 0.4717, 0.4909, 0.9632], ["N", 0.9767, 0.0054, 0.8542], ["O", 0.5965, 0.4352, 0.7904], ["O", 0.6419, 0.8119, 0.8349], ["O", 0.6612, 0.8562, 0.9619], ["Sc", 0.464, 0.7566, 0.8607], ["Hf", 0.9375, 0.6355, 0.8607], ["O", 0.6487, 0.3184, 0.6616], ["Sc", 0.2942, 0.8533, 0.8137], ["Sc", 0.0765, 0.5959, 0.7524], ["Hf", 0.8982, 0.2621, 0.7596], ["O", 0.9992, 0.9904, 0.9646], ["O", 0.9443, 0.5368, 0.9019], ["N", 0.4312, 0.4667, 0.8375], ["O", 0.0357, 0.9449, 0.7814], ["N", 0.3142, 0.6591, 0.6669], ["O", 0.3615, 0.0021, 0.7215], ["O", 0.8419, 0.6836, 0.6623], ["O", 0.3593, 0.0501, 0.7828], ["Hf", 0.1876, 0.9369, 0.7528], ["O", 0.2568, 0.1146, 0.8365], ["Sc", 0.6742, 0.9864, 0.8071], ["N", 0.3466, 0.1728, 0.9588], ["O", 0.1251, 0.8647, 0.9103], ["O", 0.9857, 0.4133, 0.7204], ["Sc", 0.3382, 0.3385, 0.9351], ["Hf", 0.666, 0.6265, 0.6935], ["O", 0.095, 0.7606, 0.7226], ["Hf", 0.8149, 0.3822, 0.693], ["N", 0.7025, 0.1803, 0.7843], ["O", 0.8538, 0.0969, 0.7289], ["O", 0.3837, 0.0795, 0.8947], ["O", 0.2738, 0.648, 0.7289], ["O", 0.6699, 0.2011, 0.7165], ["O", 0.155, 0.3099, 0.9619], ["Hf", 0.6396, 0.9877, 0.9306], ["Sc", 0.8843, 0.9455, 0.7499], ["Hf", 0.2418, 0.469, 0.8125], ["Hf", 0.1644, 0.0062, 0.8751], ["N", 0.3264, 0.1684, 0.6639], ["O", 0.5107, 0.9024, 0.8953], ["O", 0.7535, 0.1203, 0.8482], ["O", 0.4749, 0.8779, 0.7816], ["O", 0.8315, 0.6703, 0.9641], ["O", 0.8954, 0.4677, 0.8358], ["O", 0.2559, 0.2764, 0.7889], ["Sc", 0.3716, 0.3972, 0.747], ["O", 0.002, 0.2927, 0.9068], ["O", 0.5051, 0.375, 0.9081], ["Hf", 0.4754, 0.1802, 0.6922], ["O", 0.7012, 0.3479, 0.963], ["O", 0.8237, 0.1857, 0.6642], ["O", 0.519, 0.5909, 0.7267], ["Hf", 0.5645, 0.1081, 0.8695], ["O", 0.8552, 0.7153, 0.8964], ["Hf", 0.1725, 0.4846, 0.692], ["Sc", 0.8784, 0.354, 0.9289], ["O", 0.6716, 0.8351, 0.6659], ["O", 0.1542, 0.7629, 0.7804], ["O", 0.157, 0.3289, 0.6621], ["O", 0.2818, 0.6539, 0.8329], ["Sc", 0.7797, 0.8273, 0.8733], ["O", 0.0933, 0.2902, 0.8369], ["O", 0.4137, 0.5703, 0.7821], ["Sc", 0.5505, 0.2419, 0.9321], ["O", 0.1469, 0.8129, 0.965], ["O", 0.9071, 0.1035, 0.7887], ["O", 0.0944, 0.4238, 0.779], ["N", 0.4928, 0.0065, 0.9587], ["O", 0.5777, 0.2741, 0.8416], ["Sc", 0.7073, 0.0156, 0.6925], ["O", 0.168, 0.8351, 0.6638], ["O", 0.6863, 0.8128, 0.7741], ["O", 0.8206, 0.8045, 0.7158], ["Hf", 0.0733, 0.1003, 0.8116], ["O", 0.9989, 0.4915, 0.664], ["Sc", 0.0037, 0.8397, 0.6908], ["Hf", 0.4844, 0.7372, 0.7498], ["O", 0.0925, 0.0163, 0.7233], ["O", 0.8754, 0.4565, 0.7685], ["Hf", 0.7454, 0.3744, 0.8035], ["O", 0.5147, 0.507, 0.6626], ["Hf", 0.4216, 0.2928, 0.8168], ["Sc", 0.5256, 0.0592, 0.7548], ["O", 0.8435, 0.1662, 0.9609], ["O", 0.0154, 0.0106, 0.6642], ["Hf", 0.9716, 0.6913, 0.9328], ["O", 0.7542, 0.6332, 0.8428], ["O", 0.4766, 0.9435, 0.839], ["O", 0.2106, 0.3534, 0.7197], ["O", 0.9961, 0.5189, 0.9615], ["Hf", 0.9389, 0.1747, 0.8677], ["Sc", 0.3202, 0.8213, 0.6934], ["Sc", 0.615, 0.638, 0.8066], ["O", 0.5705, 0.6815, 0.8877], ["Hf", 0.001, 0.1291, 0.9348], ["O", 0.7432, 0.5026, 0.7095], ["Sc", 0.5728, 0.5103, 0.8735], ["Sc", 0.2977, 0.9744, 0.9382], ["N", 0.6886, 0.1915, 0.909], ["O", 0.41, 0.2673, 0.7236], ["O", 0.123, 0.8156, 0.8492], ["O", 0.1598, 0.1545, 0.9067], ["O", 0.4962, 0.0029, 0.6657], ["O", 0.5404, 0.9031, 0.7215]]}, "structure_after_r2scan": {"lattice_angstrom": [[9.228, 5.328, 0.0], [-9.228, 5.328, 0.0], [0.0, 0.0, 43.814]], "sites_fractional": [["Si", 0.0011, 0.5002, 0.6253], ["Si", 0.1681, 0.8337, 0.6259], ["Si", 0.0025, 0.0028, 0.6262], ["Si", 0.1667, 0.3327, 0.6239], ["Si", 0.3312, 0.6644, 0.6273], ["Si", 0.331, 0.1654, 0.6247], ["Si", 0.5018, 0.5004, 0.6253], ["Si", 0.6672, 0.8333, 0.6273], ["Si", 0.4984, 0.9991, 0.6262], ["Si", 0.6614, 0.3303, 0.6235], ["Si", 0.8351, 0.6701, 0.6248], ["Si", 0.8326, 0.1705, 0.6261], ["C", 0.166, 0.6665, 0.6114], ["C", 0.3336, 0.9989, 0.6111], ["C", 0.1655, 0.1667, 0.6103], ["C", 0.3343, 0.5003, 0.6114], ["C", 0.4998, 0.8326, 0.6127], ["C", 0.4982, 0.3331, 0.6103], ["C", 0.6679, 0.6688, 0.6111], ["C", 0.8338, 0.0021, 0.6128], ["C", 0.6648, 0.165, 0.6109], ["C", 0.8326, 0.4997, 0.6119], ["C", 0.0022, 0.8357, 0.6114], ["C", 0.9996, 0.334, 0.6109], ["Si", 0.1667, 0.6666, 0.5684], ["Si", 0.3334, 0.9994, 0.5682], ["Si", 0.1663, 0.1664, 0.5678], ["Si", 0.3337, 0.5004, 0.5683], ["Si", 0.4998, 0.833, 0.5689], ["Si", 0.4993, 0.3332, 0.5677], ["Si", 0.6668, 0.6674, 0.5682], ["Si", 0.8333, 0.0003, 0.5688], ["Si", 0.6659, 0.1655, 0.568], ["Si", 0.8334, 0.5001, 0.5682], ["Si", 0.0007, 0.8341, 0.5682], ["Si", 0.9997, 0.3332, 0.5679], ["C", 0.1667, 0.5, 0.5538], ["C", 0.3333, 0.8333, 0.5538], ["C", 0.1667, 1.0, 0.5538], ["C", 0.3333, 0.3333, 0.5538], ["C", 0.5, 0.6667, 0.5538], ["C", 0.5, 0.1667, 0.5538], ["C", 0.6667, 0.5, 0.5538], ["C", 0.8333, 0.8333, 0.5538], ["C", 0.6667, 1.0, 0.5538], ["C", 0.8333, 0.3333, 0.5538], ["C", 0.0, 0.6667, 0.5538], ["C", 0.0, 0.1667, 0.5538], ["Si", 0.1667, 0.5, 0.5105], ["Si", 0.3333, 0.8333, 0.5105], ["Si", 0.1667, 1.0, 0.5105], ["Si", 0.3333, 0.3333, 0.5105], ["Si", 0.5, 0.6667, 0.5105], ["Si", 0.5, 0.1667, 0.5105], ["Si", 0.6667, 0.5, 0.5105], ["Si", 0.8333, 0.8333, 0.5105], ["Si", 0.6667, 1.0, 0.5105], ["Si", 0.8333, 0.3333, 0.5105], ["Si", 0.0, 0.6667, 0.5105], ["Si", 0.0, 0.1667, 0.5105], ["C", 0.1667, 0.6667, 0.4961], ["C", 0.3333, 0.0, 0.4961], ["C", 0.1667, 0.1667, 0.4961], ["C", 0.3333, 0.5, 0.4961], ["C", 0.5, 0.8333, 0.4961], ["C", 0.5, 0.3333, 0.4961], ["C", 0.6667, 0.6667, 0.4961], ["C", 0.8333, 0.0, 0.4961], ["C", 0.6667, 0.1667, 0.4961], ["C", 0.8333, 0.5, 0.4961], ["C", 0.0, 0.8333, 0.4961], ["C", 0.0, 0.3333, 0.4961], ["Si", 0.1667, 0.6667, 0.453], ["Si", 0.3333, 0.0, 0.453], ["Si", 0.1667, 0.1667, 0.453], ["Si", 0.3333, 0.5, 0.453], ["Si", 0.5, 0.8333, 0.453], ["Si", 0.5, 0.3333, 0.453], ["Si", 0.6667, 0.6667, 0.453], ["Si", 0.8333, 0.0, 0.453], ["Si", 0.6667, 0.1667, 0.453], ["Si", 0.8333, 0.5, 0.453], ["Si", 0.0, 0.8333, 0.453], ["Si", 0.0, 0.3333, 0.453], ["C", 1.0, 0.5, 0.4388], ["C", 0.1667, 0.8333, 0.4388], ["C", 0.0, 0.0, 0.4388], ["C", 0.1667, 0.3333, 0.4388], ["C", 0.3333, 0.6667, 0.4388], ["C", 0.3333, 0.1667, 0.4388], ["C", 0.5, 0.5, 0.4388], ["C", 0.6667, 0.8333, 0.4388], ["C", 0.5, 1.0, 0.4388], ["C", 0.6667, 0.3333, 0.4388], ["C", 0.8333, 0.6667, 0.4388], ["C", 0.8333, 0.1667, 0.4388], ["Si", 1.0, 0.5, 0.3956], ["Si", 0.1667, 0.8333, 0.3956], ["Si", 0.0, 0.0, 0.3956], ["Si", 0.1667, 0.3333, 0.3956], ["Si", 0.3333, 0.6667, 0.3956], ["Si", 0.3333, 0.1667, 0.3956], ["Si", 0.5, 0.5, 0.3956], ["Si", 0.6667, 0.8333, 0.3956], ["Si", 0.5, 1.0, 0.3956], ["Si", 0.6667, 0.3333, 0.3956], ["Si", 0.8333, 0.6667, 0.3956], ["Si", 0.8333, 0.1667, 0.3956], ["C", 0.1667, 0.6667, 0.3812], ["C", 0.3333, 0.0, 0.3812], ["C", 0.1667, 0.1667, 0.3812], ["C", 0.3333, 0.5, 0.3812], ["C", 0.5, 0.8333, 0.3812], ["C", 0.5, 0.3333, 0.3812], ["C", 0.6667, 0.6667, 0.3812], ["C", 0.8333, 0.0, 0.3812], ["C", 0.6667, 0.1667, 0.3812], ["C", 0.8333, 0.5, 0.3812], ["C", 0.0, 0.8333, 0.3812], ["C", 0.0, 0.3333, 0.3812], ["H", 0.1667, 0.6667, 0.3568], ["H", 0.3333, 0.0, 0.3568], ["H", 0.1667, 0.1667, 0.3568], ["H", 0.3333, 0.5, 0.3568], ["H", 0.5, 0.8333, 0.3568], ["H", 0.5, 0.3333, 0.3568], ["H", 0.6667, 0.6667, 0.3568], ["H", 0.8333, 0.0, 0.3568], ["H", 0.6667, 0.1667, 0.3568], ["H", 0.8333, 0.5, 0.3568], ["H", 0.0, 0.8333, 0.3568], ["H", 0.0, 0.3333, 0.3568], ["Si", 0.9982, 0.5012, 0.999], ["Si", 0.1635, 0.8313, 0.0021], ["Si", 0.0008, 0.9956, 0.0014], ["Si", 0.1631, 0.3273, 0.9992], ["Si", 0.3337, 0.666, 0.0078], ["Si", 0.3374, 0.1686, 0.9977], ["Si", 0.4999, 0.4997, 0.9989], ["Si", 0.6674, 0.8341, 0.9984], ["Si", 0.4978, 0.0015, 0.9972], ["Si", 0.6739, 0.3366, 0.9995], ["Si", 0.831, 0.6662, 0.0007], ["Si", 0.8336, 0.1637, 0.9992], ["C", 0.1658, 0.6646, 0.0148], ["C", 0.3326, 0.9995, 0.0137], ["C", 0.1688, 0.166, 0.0141], ["C", 0.3302, 0.4965, 0.0139], ["C", 0.5003, 0.8349, 0.0136], ["C", 0.5039, 0.3347, 0.0134], ["C", 0.6643, 0.6671, 0.0136], ["C", 0.8338, 0.999, 0.0143], ["C", 0.6672, 0.1649, 0.0132], ["C", 0.8354, 0.5018, 0.015], ["C", 0.9984, 0.8304, 0.0158], ["C", 0.9993, 0.3334, 0.0128], ["Si", 0.1657, 0.6659, 0.0585], ["Si", 0.3336, 0.001, 0.0569], ["Si", 0.1673, 0.1664, 0.0571], ["Si", 0.3325, 0.4985, 0.058], ["Si", 0.5007, 0.8345, 0.0577], ["Si", 0.5012, 0.3335, 0.0567], ["Si", 0.6665, 0.6667, 0.0569], ["Si", 0.8333, 0.9997, 0.0572], ["Si", 0.6664, 0.1662, 0.0567], ["Si", 0.8333, 0.4998, 0.0575], ["Si", 0.9996, 0.8331, 0.0581], ["Si", 0.9991, 0.3328, 0.0568], ["C", 0.1667, 0.5, 0.0717], ["C", 0.3333, 0.8333, 0.0717], ["C", 0.1667, 1.0, 0.0717], ["C", 0.3333, 0.3333, 0.0717], ["C", 0.5, 0.6667, 0.0717], ["C", 0.5, 0.1667, 0.0717], ["C", 0.6667, 0.5, 0.0717], ["C", 0.8333, 0.8333, 0.0717], ["C", 0.6667, 1.0, 0.0717], ["C", 0.8333, 0.3333, 0.0717], ["C", 0.0, 0.6667, 0.0717], ["C", 0.0, 0.1667, 0.0717], ["Si", 0.1667, 0.5, 0.1149], ["Si", 0.3333, 0.8333, 0.1149], ["Si", 0.1667, 1.0, 0.1149], ["Si", 0.3333, 0.3333, 0.1149], ["Si", 0.5, 0.6667, 0.1149], ["Si", 0.5, 0.1667, 0.1149], ["Si", 0.6667, 0.5, 0.1149], ["Si", 0.8333, 0.8333, 0.1149], ["Si", 0.6667, 1.0, 0.1149], ["Si", 0.8333, 0.3333, 0.1149], ["Si", 0.0, 0.6667, 0.1149], ["Si", 0.0, 0.1667, 0.1149], ["C", 0.1667, 0.6667, 0.1293], ["C", 0.3333, 0.0, 0.1293], ["C", 0.1667, 0.1667, 0.1293], ["C", 0.3333, 0.5, 0.1293], ["C", 0.5, 0.8333, 0.1293], ["C", 0.5, 0.3333, 0.1293], ["C", 0.6667, 0.6667, 0.1293], ["C", 0.8333, 0.0, 0.1293], ["C", 0.6667, 0.1667, 0.1293], ["C", 0.8333, 0.5, 0.1293], ["C", 0.0, 0.8333, 0.1293], ["C", 0.0, 0.3333, 0.1293], ["Si", 0.1667, 0.6667, 0.1724], ["Si", 0.3333, 0.0, 0.1724], ["Si", 0.1667, 0.1667, 0.1724], ["Si", 0.3333, 0.5, 0.1724], ["Si", 0.5, 0.8333, 0.1724], ["Si", 0.5, 0.3333, 0.1724], ["Si", 0.6667, 0.6667, 0.1724], ["Si", 0.8333, 0.0, 0.1724], ["Si", 0.6667, 0.1667, 0.1724], ["Si", 0.8333, 0.5, 0.1724], ["Si", 0.0, 0.8333, 0.1724], ["Si", 0.0, 0.3333, 0.1724], ["C", 1.0, 0.5, 0.1866], ["C", 0.1667, 0.8333, 0.1866], ["C", 0.0, 0.0, 0.1866], ["C", 0.1667, 0.3333, 0.1866], ["C", 0.3333, 0.6667, 0.1866], ["C", 0.3333, 0.1667, 0.1866], ["C", 0.5, 0.5, 0.1866], ["C", 0.6667, 0.8333, 0.1866], ["C", 0.5, 1.0, 0.1866], ["C", 0.6667, 0.3333, 0.1866], ["C", 0.8333, 0.6667, 0.1866], ["C", 0.8333, 0.1667, 0.1866], ["Si", 1.0, 0.5, 0.2299], ["Si", 0.1667, 0.8333, 0.2299], ["Si", 0.0, 0.0, 0.2299], ["Si", 0.1667, 0.3333, 0.2299], ["Si", 0.3333, 0.6667, 0.2299], ["Si", 0.3333, 0.1667, 0.2299], ["Si", 0.5, 0.5, 0.2299], ["Si", 0.6667, 0.8333, 0.2299], ["Si", 0.5, 1.0, 0.2299], ["Si", 0.6667, 0.3333, 0.2299], ["Si", 0.8333, 0.6667, 0.2299], ["Si", 0.8333, 0.1667, 0.2299], ["C", 0.1667, 0.6667, 0.2443], ["C", 0.3333, 0.0, 0.2443], ["C", 0.1667, 0.1667, 0.2443], ["C", 0.3333, 0.5, 0.2443], ["C", 0.5, 0.8333, 0.2443], ["C", 0.5, 0.3333, 0.2443], ["C", 0.6667, 0.6667, 0.2443], ["C", 0.8333, 0.0, 0.2443], ["C", 0.6667, 0.1667, 0.2443], ["C", 0.8333, 0.5, 0.2443], ["C", 0.0, 0.8333, 0.2443], ["C", 0.0, 0.3333, 0.2443], ["H", 0.1667, 0.6667, 0.2687], ["H", 0.3333, 0.0, 0.2687], ["H", 0.1667, 0.1667, 0.2687], ["H", 0.3333, 0.5, 0.2687], ["H", 0.5, 0.8333, 0.2687], ["H", 0.5, 0.3333, 0.2687], ["H", 0.6667, 0.6667, 0.2687], ["H", 0.8333, 0.0, 0.2687], ["H", 0.6667, 0.1667, 0.2687], ["H", 0.8333, 0.5, 0.2687], ["H", 0.0, 0.8333, 0.2687], ["H", 0.0, 0.3333, 0.2687], ["O", 0.8347, 0.9971, 0.906], ["Sc", 0.1866, 0.184, 0.6911], ["O", 0.4743, 0.4922, 0.9627], ["N", 0.9758, 0.9924, 0.8543], ["O", 0.6023, 0.4257, 0.7892], ["O", 0.6415, 0.8002, 0.8344], ["O", 0.6613, 0.8506, 0.962], ["Sc", 0.468, 0.7447, 0.8612], ["Hf", 0.9358, 0.6237, 0.8622], ["O", 0.651, 0.3171, 0.6613], ["Sc", 0.2791, 0.8164, 0.8186], ["Sc", 0.0852, 0.5997, 0.7522], ["Hf", 0.9114, 0.2628, 0.76], ["O", 0.0012, 0.9871, 0.9645], ["O", 0.9443, 0.5284, 0.9028], ["N", 0.4317, 0.4481, 0.8343], ["O", 0.0413, 0.9389, 0.781], ["N", 0.3146, 0.6559, 0.6661], ["O", 0.3682, 0.9998, 0.7212], ["O", 0.8432, 0.6825, 0.6622], ["O", 0.3817, 0.0885, 0.7794], ["Hf", 0.199, 0.9425, 0.7524], ["O", 0.2569, 0.099, 0.836], ["Sc", 0.6786, 0.9762, 0.806], ["N", 0.3488, 0.1719, 0.9585], ["O", 0.131, 0.8526, 0.9096], ["O", 0.9881, 0.4139, 0.7206], ["Sc", 0.3431, 0.3381, 0.9352], ["Hf", 0.6674, 0.6228, 0.6936], ["O", 0.0947, 0.7607, 0.7236], ["Hf", 0.8169, 0.3775, 0.6929], ["N", 0.714, 0.1795, 0.7841], ["O", 0.8621, 0.0967, 0.7288], ["O", 0.3861, 0.0696, 0.8947], ["O", 0.2775, 0.6478, 0.728], ["O", 0.672, 0.1956, 0.7156], ["O", 0.1576, 0.3098, 0.9614], ["Hf", 0.6446, 0.9841, 0.931], ["Sc", 0.8892, 0.9414, 0.7499], ["Hf", 0.2478, 0.4516, 0.8131], ["Hf", 0.1645, 0.9975, 0.8752], ["N", 0.3287, 0.1639, 0.6631], ["O", 0.5232, 0.895, 0.895], ["O", 0.7531, 0.1066, 0.8478], ["O", 0.4859, 0.8833, 0.7804], ["O", 0.8327, 0.6687, 0.9639], ["O", 0.8997, 0.459, 0.837], ["O", 0.2528, 0.2656, 0.7883], ["Sc", 0.3687, 0.3938, 0.7462], ["O", 0.0049, 0.2874, 0.9065], ["O", 0.5017, 0.3623, 0.9074], ["Hf", 0.4775, 0.1783, 0.6913], ["O", 0.7016, 0.3444, 0.9625], ["O", 0.8245, 0.1834, 0.6637], ["O", 0.5182, 0.587, 0.7262], ["Hf", 0.5663, 0.0967, 0.869], ["O", 0.8617, 0.7122, 0.8972], ["Hf", 0.1729, 0.483, 0.6914], ["Sc", 0.8813, 0.3481, 0.9293], ["O", 0.6742, 0.8355, 0.6651], ["O", 0.1798, 0.7734, 0.7794], ["O", 0.1608, 0.3289, 0.6617], ["O", 0.2826, 0.6371, 0.8342], ["Sc", 0.7766, 0.8121, 0.874], ["O", 0.0901, 0.2761, 0.837], ["O", 0.4144, 0.5657, 0.7815], ["Sc", 0.5517, 0.2342, 0.9318], ["O", 0.1499, 0.812, 0.965], ["O", 0.9107, 0.0947, 0.7881], ["O", 0.1056, 0.4192, 0.7785], ["N", 0.4942, 0.0037, 0.958], ["O", 0.5771, 0.2605, 0.8408], ["Sc", 0.7163, 0.0131, 0.6924], ["O", 0.1707, 0.8334, 0.6637], ["O", 0.6886, 0.8066, 0.7737], ["O", 0.8221, 0.8044, 0.7149], ["Hf", 0.0728, 0.0893, 0.8119], ["O", 0.999, 0.4881, 0.6636], ["Sc", 0.0077, 0.8391, 0.6905], ["Hf", 0.4876, 0.7357, 0.7498], ["O", 0.0975, 0.0144, 0.7229], ["O", 0.8886, 0.4587, 0.7701], ["Hf", 0.7534, 0.3708, 0.8038], ["O", 0.5183, 0.5067, 0.6622], ["Hf", 0.4221, 0.2617, 0.8118], ["Sc", 0.5375, 0.0634, 0.7542], ["O", 0.8446, 0.1614, 0.9607], ["O", 0.0176, 0.0095, 0.6639], ["Hf", 0.9749, 0.6858, 0.9337], ["O", 0.7536, 0.6194, 0.8436], ["O", 0.4702, 0.9296, 0.839], ["O", 0.2073, 0.35, 0.7194], ["O", 0.9996, 0.5169, 0.9616], ["Hf", 0.9371, 0.1628, 0.8681], ["Sc", 0.3306, 0.8215, 0.6925], ["Sc", 0.6105, 0.6217, 0.806], ["O", 0.5662, 0.6593, 0.8862], ["Hf", 0.0059, 0.1263, 0.9348], ["O", 0.7408, 0.4954, 0.7091], ["Sc", 0.5649, 0.4856, 0.8707], ["Sc", 0.2982, 0.9717, 0.938], ["N", 0.6927, 0.187, 0.9083], ["O", 0.4021, 0.2635, 0.7211], ["O", 0.1201, 0.8007, 0.8491], ["O", 0.161, 0.1455, 0.9064], ["O", 0.4963, 0.001, 0.6649], ["O", 0.5444, 0.896, 0.7199]]}, "definitions": "The barrier for holes is the channel's valence edge less the insulator's, and that for electrons is the insulator's conduction edge less the channel's. By our own rule, the glass's valence edge passes over one filled level for every 20 anions, which in oxides usually puts it 0.2 to 0.7 eV under the highest, and with nitrogen can put it further. Its conduction edge passes over up to as many empty levels that are spread over fewer than ten atoms.", "run_times": ["r²SCAN and HSE06 on the channel's crystal (8 atoms): 8 s on 16 vCPUs (Intel Xeon).", "melt, quench and vibrations of the glass with PET-MAD, 6 runs (101 atoms): 1,598 to 2,360 s each on 4 vCPUs (AMD EPYC).", "r²SCAN relaxation of the glass in the DFT code, 6 runs (101 atoms): 128 to 354 s each on 16 vCPUs (AMD EPYC, Intel Xeon).", "levels of the glass in the DFT code, once with HSE06 and twice with dielectric-dependent PBE0, 6 runs (101 atoms): 364 to 923 s each on 16 vCPUs (AMD EPYC, Intel Xeon).", "melt and quench of the insulator on the channel with PET-MAD, 10 runs (275 atoms): 713 to 1,452 s each on 16 vCPUs (AMD EPYC, Intel Xeon).", "r²SCAN relaxation of the stack in the DFT code, 10 runs (371 atoms): 245 to 715 s each on 16 vCPUs (Intel Xeon)."]}